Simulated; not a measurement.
{"material": "amorphous Ni₅₁Ta₂₄Zr₁₄P₁₁", "family": "amorphous metals", "design": {"base": "Ni", "second": "Ta", "second_percent": 24, "third": "P", "third_percent": 11, "fourth": "Zr", "fourth_percent": 14}, "nominal_atomic_percent": {"Ni": 51.0, "P": 11.0, "Ta": 24.0, "Zr": 14.0}, "method": "The learned potential PET-MAD-S 1.6 cooled 6 melts of about 100 atoms (starting temperature 2300 to 2700 K) at 26 to 30 K/ps, with its pressure corrected to DFT's, to 45% of their starting temperature, and then to 300 K in a few ps. r²SCAN then relaxed each glass's atoms and volume at 0 K. So fast a quench leaves more disorder than a real glass has, and the composition may really crystallise or unmix. VASP then calculated the cells in r²SCAN at one k-point, without spin. A cell counts as relaxed if no force is over 0.15 eV/Å. For the moduli, our DFT code relaxed the atoms of each cell further, to a tolerance of 0.01 eV/Å, in r²SCAN at one k-point, at VASP's volume and with spin treated as in VASP. In the cells that gave moduli, atoms moved by up to 0.26 Å, so some of the moduli are of a slightly different structure from the other values'. Our DFT code then relaxed the atoms again under each of six strains, at ±1%. A cell gives no moduli if an atom then moves by over 0.15 Å. The cells that stay elastic may be stiffer than the others. One k-point is coarse for a metal, so a finer mesh could move the moduli either way. The moduli are Voigt's averages, an upper bound. Neighbours are counted within the mean of their solid-angle shells (but within 0.4 Å of the sum of their covalent radii for a pair of B or P with B, Si, P or Ge), and their means are over the atoms. The mean bond length is over all those pairs. The check against measurements used each kind of bond's median instead, and not this mean. In the list of neighbours alone, the pairs of Ta and Zr with any metal are instead counted up to the first minimum in each pair's radial distribution function, pooled over our metallic glasses: 3.54 Å for Ni–Ta, 3.74 Å for Ni–Zr, 3.94 Å for Ta–Ta, 4.04 Å for Ta–Zr and 4.18 Å for Zr–Zr. Those minima are broad, and cutoffs that were 0.1 Å shorter would lower the count around Ta by 1% and Zr by 2%. The longest of those pairs needn't touch. The solid-angle shells leave out a large atom's furthest neighbours, so the mean coordination number is under this list's average of 12.9, and the mean bond length is shorter than it would be over this list's pairs. Counts up to those minima weren't in the check against measurements. The formation energy is from the elements' crystals and molecules, whose runs had their own cutoff and k-meshes, with no correction.", "check_against_measurements": {"summary": "Against measurements on amorphous metals, this method's mean error, and its root-mean-square error in a change, were: density 3% high and 9% (31 cases); Young's modulus 9% low and 17% (58 cases, and 2 with no value). Over amorphous materials of all sorts, they were 1% high and 2% for 50 bond lengths, and 1% high and 13% for 53 coordination numbers. No formation energy or thermal conductivity was compared. Magnetisations were compared almost only for alloys rich in Fe, Co and Ni. The spins start parallel, so a dilute alloy can keep a moment here and really be no ferromagnet, as Co₄₅Y₅₅ did, with 0.12 T. Moduli for which DFT relaxed the atoms under strain, as here, weren't compared with measurements. In those that were, a learned potential proposed how the atoms shift, which relaxes them less fully, and so gives stiffer values. So this record's method is probably further below measured moduli, on average, than that comparison shows.", "properties": {"density": {"bar": "missed, with an error in a change of 9%, against a bar of 5.5% and 80% for predicting no change", "least_change_taken_as_resolved": "10%"}, "Young's modulus": {"bar": "unchecked", "least_change_taken_as_resolved": "22%"}}}, "density_g_per_cm3": {"mean": 10.531, "standard_error": 0.029, "cells": 6}, "youngs_modulus_gpa": {"mean": 120.031, "standard_error": 6.994, "cells": 4}, "mean_coordination": {"mean": 11.84, "standard_error": 0.075, "cells": 6}, "mean_bond_length_angstrom": {"mean": 2.735, "standard_error": 0.004, "cells": 6}, "formation_energy_ev_per_atom": {"mean": -0.387, "standard_error": 0.004, "cells": 6}, "reuss_lower_bound_on_youngs_modulus_gpa": 89.53, "neighbours": {"Ni": {"Ni": {"number": 4.915, "median_distance_angstrom": 2.534}, "P": {"number": 0.846, "median_distance_angstrom": 2.301}, "Ta": {"number": 3.471, "median_distance_angstrom": 2.663}, "Zr": {"number": 2.232, "median_distance_angstrom": 2.792}}, "P": {"Ni": {"number": 3.924, "median_distance_angstrom": 2.301}, "Ta": {"number": 3.061, "median_distance_angstrom": 2.603}, "Zr": {"number": 2.485, "median_distance_angstrom": 2.728}}, "Ta": {"Ni": {"number": 7.375, "median_distance_angstrom": 2.663}, "P": {"number": 1.403, "median_distance_angstrom": 2.603}, "Ta": {"number": 3.944, "median_distance_angstrom": 3.085}, "Zr": {"number": 2.431, "median_distance_angstrom": 3.297}}, "Zr": {"Ni": {"number": 8.131, "median_distance_angstrom": 2.792}, "P": {"number": 1.952, "median_distance_angstrom": 2.728}, "Ta": {"number": 4.167, "median_distance_angstrom": 3.297}, "Zr": {"number": 2.595, "median_distance_angstrom": 3.427}}}, "notes_on_the_results": {"remarks": ["Cell 1 gave no elastic constants. An atom moved by over 0.15 Å under a strain of 1%, which doesn't count as elastic.", "Cell 3 gave no elastic constants. An atom moved by over 0.15 Å under a strain of 1%, which doesn't count as elastic."]}, "run_times": ["melt and quench on the learned potential PET-MAD-S 1.6, 6 runs (98 to 102 atoms): 5,474 to 6,147 s each on 4 vCPUs (AMD EPYC).", "tight r²SCAN relaxation in our DFT code, 6 runs (98 to 102 atoms): 39 to 151 s each on 16 vCPUs (AMD EPYC, Intel Xeon).", "r²SCAN relaxations in our DFT code at a strain of each sign, 30 runs (98 to 102 atoms): 71 to 264 s each on 16 vCPUs (AMD EPYC, Intel Xeon)."]}